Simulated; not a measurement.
{"formula": "Ca2Ir2In3", "space_group": "C2/m", "property": "optical response and colour of a metal", "method": {"name": "r²SCAN", "program": "dft", "known_error": "In our tests on 21 metals, its reflectance near 633 nm missed the measured one by 4 percentage points in the median, but by 19 to 28 in copper, TiN and AuAl₂, and in an earlier test by 38 in VN."}, "notes": ["The spectrum is that of independent particles, without local fields or spin–orbit coupling. The free electrons' damping isn't calculated, but taken as 0.1 eV. The transitions between bands are smeared by 0.1 eV, and their lifetimes, which would smooth peaks and dips, are left out.", "A reflectance is a flat surface's at normal incidence, and the colour is that of its mirror reflection in daylight. They and ε are means over polarisations. The film is free-standing and has that mean ε, and the sunlight is AM1.5G. The sphere is far smaller than the wavelength, and a value for a range is a mean over photon energy.", "The lowest plasmon is taken as the first energy at which ε₁ rises through zero with an ε₂ under 2, or under 5 if that zero is sharp. The strongest peak of energy loss can lie far higher. Over 8 eV ε₁ often grazes zero, so the plasmon can be many eV wide, and another zero could have counted. Its energy hasn't been tested against measurement."], "values": {"unscreened_plasma_energy_of_free_electrons_eV": 3.68, "least_unscreened_plasma_energy_over_polarisations_eV": 2.64, "polarisation_of_plasmon_and_onset": "in the direction in which the crystal conducts best", "lowest_plasmon_eV": 12.42, "interband_onset_eV": null, "reflectance_percent": {"450 nm": 46, "550 nm": 46, "633 nm": 52, "650 nm": 53}, "permittivity_at_633_nm": {"ε1": -2.7, "ε2": 13}, "interband_ε2": {"0.5 eV": 49, "0.75 eV": 37, "1 eV": 30, "1.25 eV": 23, "1.5 eV": 21, "2 eV": 13, "3 eV": 12, "5 eV": 6.0}, "plasmonic_quality_−ε1/ε2_at_633_nm": 0.21, "colour_CIELAB": {"L*": 74, "a*": 4, "b*": 2, "C*": 4}, "sunlight_absorbed_by_an_opaque_piece_percent": 44, "daylight_through_a_10_nm_film_percent": 36, "width_of_hyperbolic_range_eV": 0.0, "absorption_of_a_small_sphere_in_water_um2_per_um3": {"400 to 700 nm": 19, "700 to 1350 nm": 6.1}, "mean_interband_ε2_from_800_to_2500_nm": 30}, "structure": {"cell": {"a": 10.438, "b": 4.288, "c": 7.581, "beta": 113.21}, "sites": [["Ca", "4i", 0.3491, 0, 0.2122], ["Ir", "4i", 0.3699, 0, 0.7965], ["In", "2a", 0, 0, 0], ["In", "4i", 0.1367, 0, 0.4506]], "relaxed_in": "r²SCAN", "starting_structure": "a calculated one from the Open Quantum Materials Database"}, "ground_state": {"method": "r²SCAN", "program": "dft", "energy_above_hull_meV_per_atom": 36, "magnetic_order": "none"}, "notes_on_the_results": {"notes": ["The free electrons' plasma energy is 3.68 eV (4.6 along b, 3.6 perpendicular to the ab plane and 2.6 along a). The plasmon is given for light polarised in the direction in which the crystal conducts best. With the transitions between bands, the lowest plasmon lies at 12.42 eV, where that polarisation's ε₁ rises through zero and ε₂, with the free electrons' part, is 0.99.", "For light polarised in the direction in which the crystal conducts best, the ε₂ of the transitions between bands is already over 1 at 0.3 eV, the lowest energy that is looked at, so no onset is given. A clear window, in which it stays under 1 just above the plasmon, is looked for only where the plasmon lies under 5 eV.", "At 633 nm, by axis, ε is −8.3 + 14i along b, −1.7 + 13i at 46° from a and 2.0 + 12i at 23° from c. Depending on the polarisation, the reflectance runs from 42 to 63%, a contrast of 20 points by the unrounded values.", "The absorption of a small sphere of it in water has no strong, clear peak between 0.5 and 5 eV, but rises to 76 μm² per μm³ by 5 eV. The sphere's plasmon needs ε₁ near −3.5 and a small ε₂.", "From 1.77 eV to 4.67 eV, ε₁ is negative for one polarisation and positive for another, and that is the widest of several such stretches. But to count as hyperbolic it has to be larger in size than ε₂ in both, and no such range is 0.05 eV wide. Within that stretch it comes nearest at 2.29 eV, where ε is −5.1 + 11i along b and 5.2 + 11i at 53° from a."]}, "run_times": {"this_property": ["r²SCAN single point with independent-particle optics (7 atoms, 400 k-points, 200-point k-mesh for the optics, 113 bands, k·p interpolation between the k-points): 90 s on 4 vCPUs (AMD EPYC)."]}}